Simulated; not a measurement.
{"series": "Loss of I from SbIZ2 as a radical, in the gas", "what_changes": "the ligand Z, which stays", "about": "These values are gathered from the members' own records, and the series may have further members that aren't given here. A pair of members is compared in the methods that have both. The methods disagree on it if two put it in opposite orders, each by more than any stated margin, and it's otherwise too close to tell if one is within that margin. Signs are counted likewise. A percentage is null where the mean size is within the margin. Agreement between methods doesn't show that they're right.", "quantities": [{"quantity": "the reaction's enthalpy at 298 K, in kJ/mol", "methods_and_checks": ["Single points, in Gaussian bases, on PBE0-D3(BJ) structures, with shared vibrational and spin–orbit terms. CCSD(T) is in a triple-zeta basis, with MP2's correction to quadruple zeta. A member may never have been made. The check that follows covers only the members that are marked as within it. On 36 measured main-group bond enthalpies (nearly all to H, halogens or alkyls, and none of them to Ga or In), ωB97M-V is off by a mean of 10 kJ/mol (3.1%), and passes the marks that were set beforehand."], "members": [{"member": "SbH2I (Z = H)", "note": "It's within the check.", "ωB97M-V": 194.7, "PBE0-D3(BJ)": 211.2, "r²SCAN-D4": 204.4, "ωB97M(2)": 208.3, "CCSD(T)": 202.8}, {"member": "SbMe2I (Z = Me)", "note": "It's within the check.", "ωB97M-V": 220.2, "PBE0-D3(BJ)": 235.1, "r²SCAN-D4": 229.2, "ωB97M(2)": 235.0, "CCSD(T)": 229.8}, {"member": "SbCl2I (Z = Cl)", "note": "It's within the check.", "ωB97M-V": 194.0, "PBE0-D3(BJ)": 212.8, "r²SCAN-D4": 209.9, "ωB97M(2)": 210.2, "CCSD(T)": 205.8}, {"member": "SbI3 (Z = I)", "note": "It's within the check.", "ωB97M-V": 183.3, "PBE0-D3(BJ)": 202.4, "r²SCAN-D4": 196.9, "ωB97M(2)": 199.9, "CCSD(T)": 195.3}], "agreement": {"margin": 4.0, "all methods": {"on_each_member's_sign": {"agree": 4, "disagree": 0}, "on_each_pair's_order": {"agree": 5, "disagree": 0, "too_close_to_tell": 1}}, "PBE0-D3(BJ) against ωB97M-V": {"on_each_member's_sign": {"agree": 4, "disagree": 0}, "on_each_pair's_order": {"agree": 5, "disagree": 0, "too_close_to_tell": 1}, "mean_difference": 17.3, "mean_absolute_difference_as_percent_of_the_mean_size": 8.7, "mean_absolute_difference_in_changes_between_members_as_percent_of_their_mean_size": 13.4}, "r²SCAN-D4 against ωB97M-V": {"on_each_member's_sign": {"agree": 4, "disagree": 0}, "on_each_pair's_order": {"agree": 5, "disagree": 0, "too_close_to_tell": 1}, "mean_difference": 12.1, "mean_absolute_difference_as_percent_of_the_mean_size": 6.1, "mean_absolute_difference_in_changes_between_members_as_percent_of_their_mean_size": 22.1}, "ωB97M(2) against ωB97M-V": {"on_each_member's_sign": {"agree": 4, "disagree": 0}, "on_each_pair's_order": {"agree": 5, "disagree": 0, "too_close_to_tell": 1}, "mean_difference": 15.3, "mean_absolute_difference_as_percent_of_the_mean_size": 7.7, "mean_absolute_difference_in_changes_between_members_as_percent_of_their_mean_size": 9.3}, "CCSD(T) against ωB97M-V": {"on_each_member's_sign": {"agree": 4, "disagree": 0}, "on_each_pair's_order": {"agree": 5, "disagree": 0, "too_close_to_tell": 1}, "mean_difference": 10.4, "mean_absolute_difference_as_percent_of_the_mean_size": 5.2, "mean_absolute_difference_in_changes_between_members_as_percent_of_their_mean_size": 12.5}}}, {"quantity": "the length of the bond that breaks, in Å", "methods_and_checks": ["Relaxed in PBE0-D3(BJ), in the DFT code. On 33 measured gas-phase bond lengths, PBE0-D3(BJ) is off by a mean of 0.009 Å (0.5%), and passes the marks that were set beforehand."], "members": [{"member": "SbH2I (Z = H)", "PBE0-D3(BJ)": 2.724}, {"member": "SbMe2I (Z = Me)", "PBE0-D3(BJ)": 2.735}, {"member": "SbCl2I (Z = Cl)", "PBE0-D3(BJ)": 2.706}, {"member": "SbI3 (Z = I)", "PBE0-D3(BJ)": 2.716}]}]}